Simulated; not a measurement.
{"formula": "NbWSe4", "space_group": "P-6m2", "property": "relaxed structure and formation energy", "method": {"name": "r²SCAN+rVV10", "program": "our DFT code", "known_error": "On layered crystals in our tests, it missed measured formation enthalpies by 0.08 eV per atom and volumes by 1.9% on average. Its competing phases and elements may have used any of our builds. Put on one zero, their energies agreed within 0.13 meV per atom in nine of ten, but about one magnetic run in fifty ended in another state."}, "notes": ["A learned potential took the relaxation's first steps, and DFT finished it. No distortion of lower symmetry was looked for, except any that an order of spins or orbitals brings, so the crystal may be unstable against one.", "The values with spin–orbit coupling rest on a further run, with no atom moved and the spins started along c. All the others leave it out. In our tests on six compounds, our DFT code and VASP differed by 0.01 eV per atom on average in the coupling's effect on the formation energy.", "The hull is built from a list of measured and predicted phases of these elements, in the same method. Most of those were relaxed by a learned potential and then loosely by DFT, which in a few left the potential's cell as it was.", "In our tests the cohesive energies of 22 transition metals missed by 0.4 eV per atom on average, and a compound carries its elements' errors in proportion.", "A label such as Se1 counts that element's sites, in the structure's order.", "Through its 6 Se, Nb shares edges with 6 Nb. Through its 6 Se, W shares edges with 6 W.", "The formation energy is relative to bcc Nb, bcc W and trigonal Se.", "Our list of phases has no other structure of this formula, so none was compared.", "The relaxed crystal is itself among the listed phases, one from the Materials Project.", "r²SCAN+rVV10 can give a metal moments that are too large, or that the real one lacks, and can choose the wrong order."], "caution": "Some of these results are doubtful; see the notes after them.", "values": {"formation_energy_eV_per_atom": -0.794, "energy_above_hull_meV_per_atom": 18, "cohesive_energy_eV_per_atom": 5.12, "band_gap_eV": 0.0, "states_at_fermi_level_per_eV_per_atom": 0.13, "unenhanced_sommerfeld_coefficient_mJ_per_K2_per_mol_of_atoms": 0.32, "density_g_per_cm3": 7.62, "volume_Å3_per_atom": 21.52, "magnetic_order": "antiferromagnetic", "kind_of_order_is_decided_in_this_method": true, "net_moment_μB_per_formula_unit": 0.0, "formation_energy_with_spin_orbit_eV_per_atom": -0.782, "band_gap_with_spin_orbit_eV": 0.0, "states_at_fermi_level_with_spin_orbit_per_eV_per_atom": 0.13, "dimensions_of_bonding": 2, "is_polar": false, "nearest_neighbours_Å": {"W–Se": 2.55, "Nb–Se": 2.59}, "neighbours": {"Nb": "6 Se at 2.59 Å and 6 Nb at 3.38 Å [NbSe₆ trigonal prism]", "W": "6 Se at 2.55 Å and 6 W at 3.38 Å [WSe₆ trigonal prism]", "Se1": "3 W at 2.55 Å", "Se2": "3 Nb at 2.59 Å"}, "lowest_mixture_of_other_formulas": [{"formula": "NbSe2", "space_group": "P6_3/mmc", "share_of_atoms": 0.5, "formation_energy_eV_per_atom": -1.009, "structure_is_from": "the Materials Project"}, {"formula": "WSe2", "space_group": "P6_3/mmc", "share_of_atoms": 0.5, "formation_energy_eV_per_atom": -0.614, "structure_is_from": "the Materials Project"}], "energy_above_that_mixture_meV_per_atom": 18}, "structure": {"cell": {"a": 3.38, "c": 13.05}, "sites": [["Nb", "1a", 0, 0, 0], ["W", "1d", "1/3", "2/3", 0.5], ["Se", "2g", 0, 0, 0.3746], ["Se", "2h", "1/3", "2/3", 0.1301]], "relaxed_in": "r²SCAN+rVV10", "before_relaxation": {"source": "a calculated one from the Materials Project", "space_group": "P-6m2", "cell": {"a": 3.396, "c": 13.461}, "sites": [["Nb", "1a", 0, 0, 0], ["W", "1d", "1/3", "2/3", 0.5], ["Se", "2g", 0, 0, 0.3772], ["Se", "2h", "1/3", "2/3", 0.1276]]}}, "notes_on_the_results": {"notes": ["The states at the Fermi level are averaged over about 0.1 eV. Its bands overlap so little that this average may be what gives it most of them, so they and the Sommerfeld coefficient are only rough.", "The strongest bonds, judged by their lengths, form layers, and the shortest contact between those is Se–Se at 3.74 Å.", "In its magnetic order, a distortion shifts atoms by up to 0.01 Å, which is averaged out in the structure that is given.", "It has no gap, as the valence and conduction bands overlap, by at least 0.08 eV.", "With spin–orbit coupling it has no gap, as the valence and conduction bands overlap by at least 0.08 eV. Without it there is none, as they overlap by at least 0.08 eV. The two overlaps come from different k-points, so a change in them needn't all be the coupling's.", "Its bands, in r²SCAN+rVV10, touch or overlap only slightly, and that functional can close a real gap."]}, "run_times": {"relaxation_and_ground_state": ["Our DFT code, r²SCAN+rVV10 single point, 9 runs: from 5 s (6 atoms, 363 k-points, light settings) to 3.1 min (12 atoms, 288 k-points, spin-polarised, light settings) on 4 vCPUs, summing to 6.7 min.", "Our DFT code, r²SCAN+rVV10 single point, 3 runs (spin-polarised, light settings): from 10 s (12 atoms, 242 k-points) to 31 s (24 atoms, 108 k-points) on 16 vCPUs (AMD EPYC), summing to 57 s.", "Our DFT code, r²SCAN+rVV10 single point (24 atoms, 144 k-points, spin-polarised, light settings): 6 s on one H100 GPU.", "Our DFT code, r²SCAN+rVV10 relaxation (6 atoms, 363 k-points, spin-polarised, 7 steps): 24 s on 4 vCPUs (AMD EPYC 9R45).", "Our DFT code, r²SCAN+rVV10 relaxation, 4 runs (spin-polarised): from 15 s (6 atoms, 900 k-points, 2 steps) to 4.5 min (24 atoms, 256 k-points, 2 steps) on 16 vCPUs, summing to 6.2 min.", "Our DFT code, r²SCAN+rVV10 single point (24 atoms, 108 k-points, spin-polarised, light settings): 1.9 min on 16 vCPUs (Intel Xeon).", "Our DFT code, r²SCAN+rVV10 single point with band energies (24 atoms, 256 k-points, bands at 114 k-points, spin-polarised): 7.7 min on 16 vCPUs (Intel Xeon).", "Our DFT code, r²SCAN+rVV10 single point with band energies (24 atoms, 256 k-points, bands at 12 k-points, spin-polarised): 6 s on one H100 GPU.", "Our DFT code, r²SCAN+rVV10 single point with density of states (24 atoms, 48 k-points, 384-point k-mesh for the density of states, spin-polarised): 54 s on 16 vCPUs (AMD EPYC).", "Our DFT code, r²SCAN+rVV10+SOC single point with density of states (24 atoms, 48 k-points, 384-point k-mesh for the density of states): 65 s on one H100 GPU.", "Our DFT code, r²SCAN+rVV10+SOC single point with band energies (24 atoms, 48 k-points, bands at 15 k-points): 8.8 min on 16 vCPUs (AMD EPYC).", "Together these used 7.5 vCPU-hours and 77 s of an H100."]}}